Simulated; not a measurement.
{"formula": "CaAgP", "space_group": "P-62m", "property": "surface energy and work function", "of": {"face": "(1 1 -2 1)", "terminations": ["AgP, with Ca at 0.47 Å beneath it as cut", "2 P, with 2 Ca at 0.24 Å beneath it as cut"]}, "method": {"name": "r²SCAN on a slab", "program": "dft", "known_error": "In our r²SCAN tests, work functions were 0.2 eV too low on average and up to 0.7 (37 faces of 16 crystals), and five elements' mean surface energies within 21% of measurement; compounds' are untested."}, "notes": ["The surface stress is rough: in our test on one face of a metal, it went from 0.8 to 1.9 N/m with the mesh and the thickness.", "The cut breaks 13.5 Ca–Ag (3.16 to 3.28 Å), 10.5 Ca–P (2.90 to 2.98 Å), 7.5 Ag–P (2.68 to 2.74 Å) and 3.0 Ag–Ag (3.07 Å) bonds per nm², for the two new faces together.", "The slab's two sides differ, so its energy and stress are their means, and any pair of numbers is in the order of the terminations.", "The slab is bare and stoichiometric. A learned potential (PET-OMat) chose its cut and starting positions, from which r²SCAN relaxed it, with its middle held. A reconstruction may have been missed, and no other thickness was tried."], "caution": "Some of these results are doubtful; see the notes after them.", "structure": {"cell": {"a": 7.031, "c": 4.184}, "sites": [["Ca", "3f", 0.4119, 0, 0], ["Ag", "3g", 0.7482, 0, 0.5], ["P", "1a", 0, 0, 0], ["P", "2d", "1/3", "2/3", 0.5]], "relaxed_in": "r²SCAN", "starting_structure": "a measured one from the Crystallography Open Database", "slab": {"atoms": 36, "thickness_A": 10.8, "surface_cell": {"a": 8.18, "b": 8.18, "gamma": 96.2}}}, "values": {"mean_surface_energy_J_per_m2": 0.9, "work_function_eV": null, "mean_tensile_surface_stress_averaged_over_directions_N_per_m": 0.8, "outer_atoms_move_out_from_slab_middle_A": [{"P": -0.11, "Ag": -0.19}, {"P": -0.04}]}, "ground_state": {"method": "r²SCAN", "program": "dft", "energy_above_hull_meV_per_atom": 0, "magnetic_order": "none"}, "notes_on_the_results": {"notes": ["The crystal has next to no gap, but the slab has one of 0.29 eV, and its Fermi level is taken at the middle of that. So its levels are unreliable, and aren't given as values.", "The remaining notes are on the crystal's structure and ground state.", "The ground state's bands, in r²SCAN, touch or overlap only slightly, and that functional can close a real gap."]}, "run_times": {"this_property": ["The learned potential PET-OMat, first guess at the structure, which DFT may not use (9 atoms): 9 s on 4 vCPUs (AMD EPYC).", "The learned potential PET-OMat, screening and relaxations of candidate slabs, 3 runs (at most 128 atoms): from 57 s (1 face) to 4.8 min (11 faces) on 16 vCPUs (AMD EPYC), summing to 6.9 min.", "r²SCAN relaxation in a fixed cell, 5 runs (cell with vacuum): from 37 s (27 atoms, 27 k-points, 5 steps) to 2.8 min (54 atoms, 15 k-points, 7 steps) on 16 vCPUs, summing to 7.3 min.", "r²SCAN single point, 7 runs: from 74 s (27 atoms, 65 k-points, cell with vacuum) to 3.4 min (54 atoms, 56 k-points, cell with vacuum) on 16 vCPUs (Intel Xeon), summing to 13 min.", "r²SCAN single point, 3 runs (9 atoms): from 2.8 min (1,144 k-points) to 2.9 min (1,235 k-points) on 4 vCPUs (Intel Xeon), summing to 8.5 min.", "r²SCAN single point with band energies (36 atoms, 49 k-points, bands at 13 k-points, cell with vacuum): 3.0 min on 16 vCPUs (Intel Xeon).", "Together these used 8.6 vCPU-hours.", "These runs were for 5 cuts of its faces together."]}}